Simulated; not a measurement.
{"formula": "Ru2Rh4Pt3", "space_group": "C2/m", "property": "relaxed structure and formation energy", "method": {"name": "r²SCAN", "program": "dft", "known_error": "On alloys and other crystals with few anions or none in our tests, it missed measured formation enthalpies by 0.05 eV per atom and volumes by 1.5% on average. Its competing phases and elements may have used any of our builds. Put on one zero, their energies agreed within 0.13 meV per atom in nine of ten, but about one magnetic run in fifty ended in another state."}, "notes": ["A learned potential took the relaxation's first steps, and DFT finished it. No distortion of lower symmetry was looked for, except any that an order of spins or orbitals brings, so the crystal may be unstable against one.", "The values with spin–orbit coupling rest on a further run, with no atom moved. All the others leave it out.", "The hull is built from a list of measured and predicted phases of these elements, in the same method. Most of those were relaxed by a learned potential and then loosely by DFT, which in a few left the potential's cell as it was.", "In our tests the cohesive energies of 22 transition metals missed by 0.4 eV per atom on average, and a compound carries its elements' errors in proportion.", "The states at the Fermi level are averaged over about 0.1 eV.", "A label such as Rh1 counts that element's sites, in the structure's order.", "The formation energy is relative to hcp Ru, fcc Rh and fcc Pt.", "Our list of phases has no other structure of this formula, so none was compared."], "structure": {"cell": {"a": 11.558, "b": 3.823, "c": 6.096, "beta": 108.51}, "sites": [["Ru", "4i", 0.3264, 0, 0.0005], ["Rh", "4i", 0.2199, 0, 0.3252], ["Rh", "4i", 0.4434, 0, 0.6747], ["Pt", "2a", 0, 0, 0], ["Pt", "4i", 0.1133, 0, 0.6675]], "relaxed_in": "r²SCAN", "before_relaxation": {"source": "a calculated one from the Alexandria database", "space_group": "C2/m", "cell": {"a": 11.659, "b": 3.864, "c": 6.15, "beta": 108.52}, "sites": [["Ru", "4i", 0.3271, 0, 0.0007], ["Rh", "4i", 0.2204, 0, 0.3259], ["Rh", "4i", 0.4437, 0, 0.6743], ["Pt", "2a", 0, 0, 0], ["Pt", "4i", 0.1131, 0, 0.6678]]}}, "values": {"formation_energy_eV_per_atom": -0.027, "energy_above_hull_meV_per_atom": 14, "cohesive_energy_eV_per_atom": 5.74, "band_gap_eV": 0.0, "states_at_fermi_level_per_eV_per_atom": 0.99, "unenhanced_sommerfeld_coefficient_mJ_per_K2_per_mol_of_atoms": 2.34, "density_g_per_cm3": 15.59, "volume_Å3_per_atom": 14.19, "magnetic_order": "none", "formation_energy_with_spin_orbit_eV_per_atom": -0.029, "band_gap_with_spin_orbit_eV": 0.0, "states_at_fermi_level_with_spin_orbit_per_eV_per_atom": 1.01, "dimensions_of_bonding": 3, "is_polar": false, "nearest_neighbours_Å": {"Ru–Ru": 2.6, "Ru–Rh": 2.64, "Ru–Pt": 2.65, "Rh–Pt": 2.68}, "neighbours": {"Ru": "2 Ru at 2.60 Å, 5 Rh at 2.64 to 2.77 Å and 5 Pt (1 at 2.65, 2 at 2.71 and 2 at 2.77 Å) [cuboctahedron]", "Rh1": "3 Ru (1 at 2.64 and 2 at 2.68 Å), 4 Pt (1 at 2.68, 2 at 2.71 and 1 at 2.74 Å) and 5 Rh (2 at 2.69 and 3 at 2.78 Å) [cuboctahedron]", "Rh2": "6 Pt (2 at 2.68 and 4 at 2.75 Å), 4 Rh (2 at 2.69, 1 at 2.78 and 1 at 2.83 Å) and 2 Ru at 2.74 and 2.77 Å [cuboctahedron]", "Pt1": "6 Rh at 2.68 Å, 2 Pt at 2.74 Å and 4 Ru at 2.77 Å [cuboctahedron]", "Pt2": "3 Ru (1 at 2.65 and 2 at 2.71 Å), 7 Rh (2 at 2.71, 1 at 2.74 and 4 at 2.75 Å) and 2 Pt at 2.74 and 2.76 Å [cuboctahedron]"}, "lowest_mixture_of_other_formulas": [{"formula": "Ru3Rh5Pt4", "space_group": "Pmm2", "share_of_atoms": 0.889, "formation_energy_eV_per_atom": -0.043, "structure_is_from": "our own calculations"}, {"formula": "Rh3Pt", "space_group": "I4/mmm", "share_of_atoms": 0.074, "formation_energy_eV_per_atom": -0.023, "structure_is_from": "the Materials Project"}, {"formula": "RhPt", "space_group": "I4_1/amd", "share_of_atoms": 0.037, "formation_energy_eV_per_atom": -0.029, "structure_is_from": "Alexandria"}], "energy_above_that_mixture_meV_per_atom": 14}, "notes_on_the_results": {"notes": ["No lower state came from starting with parallel or opposed spins."]}, "run_times": {"relaxation_and_ground_state": ["The learned potential PET-MAD, first guess at the structure, which DFT may not use (9 atoms): 18 s on 4 vCPUs (AMD EPYC).", "r²SCAN single point, 4 runs (9 atoms): from 10 s (270 k-points, light settings) to 13 s (288 k-points, light settings) on 4 vCPUs (AMD EPYC), summing to 47 s.", "r²SCAN single point, 18 runs: from 6 s (9 atoms, 270 k-points, spin-polarised, light settings) to 32 s (18 atoms, 144 k-points, spin-polarised, light settings) on 16 vCPUs (AMD EPYC), summing to 3.8 min.", "r²SCAN relaxation (9 atoms, 288 k-points, 5 steps): 11 s on 16 vCPUs (AMD EPYC).", "r²SCAN single point with band energies (9 atoms, 360 k-points, bands at 465 k-points): 17 s on 16 vCPUs (AMD EPYC).", "r²SCAN single point with density of states (9 atoms, 240 k-points, 1,920-point k-mesh for the density of states): 12 s on 16 vCPUs (AMD EPYC).", "r²SCAN+SOC single point with density of states (9 atoms, 240 k-points, 1,920-point k-mesh for the density of states): 50 s on 16 vCPUs (AMD EPYC).", "Together these used 90 vCPU-minutes."]}}